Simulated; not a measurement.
{"formula": "TlH2AsO4", "space_group": "I-42d", "property": "Bader charges", "method": {"name": "r²SCAN, with Bader's analysis of the density", "program": "our DFT code", "known_error": "In our tests on over 100 crystals, our DFT code's and VASP's mean charges of an element differed by 0.01 e in the median, and by about 0.3 e at most, in perchlorates, where our DFT code's match a calculation with all the electrons."}, "notes": ["A Bader charge is not an oxidation state: in a salt it's usually smaller, and in an alloy it also counts how the atoms share the space.", "Our own script averages the atoms' charges, and gives any maximum of the density on a bond between two like atoms of a non-metal or metalloid to those atoms.", "The values leave out spin–orbit coupling.", "The remaining notes are on the crystal's structure and ground state.", "The gap in r²SCAN is typically 20 to 30% too narrow, by our tests.", "With spin–orbit coupling a gap in r²SCAN is usually too narrow, so it needn't be nearer the real one than the gap without."], "caution": "The crystal's structure or ground state is in some doubt; see the notes after the results.", "values": {"mean_charges_e": {"Tl": 0.86, "H": 0.66, "As": 2.82, "O": -1.25}, "mean_basin_volumes_Å3": {"Tl": 30.6, "H": 1.2, "As": 8.1, "O": 17.2}}, "structure": {"cell": {"a": 7.715, "c": 7.434}, "sites": [["Tl", "4a", 0, 0, 0], ["H", "8d", 0.3506, 0.25, 0.125], ["As", "4b", 0, 0, 0.5], ["O", "16e", 0.0942, 0.6539, 0.8801]], "relaxed_in": "r²SCAN", "starting_structure": "a calculated one, made by putting other elements into a structure from the Materials Project or the Crystallography Open Database and relaxing it with the learned potential PET-OMat"}, "ground_state": {"method": "r²SCAN", "program": "our DFT code", "energy_above_hull_meV_per_atom": 13, "magnetic_order": "none"}, "notes_on_the_results": {"notes": ["The remaining notes are on the crystal's structure and ground state.", "The crystal lies 13 meV per atom above another structure of this formula, one built by analogy with a form of KH₂AsO₄, in space group Fdd2."]}, "run_times": {"this_property": ["Our DFT code, r²SCAN single point with Bader charges (16 atoms, 192 k-points): 27 s on 4 vCPUs (Intel Xeon)."]}}